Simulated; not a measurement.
{"formula": "Sr2ScGaS5", "space_group": "Cmc2_1", "property": "point defect", "of": {"defect": "Zr on Sc's site"}, "method": {"name": "DD-RSH-CAM supercell at one k-point, with the atoms held where r²SCAN left them after a search in PBEsol, and corrected for its size", "program": "VASP 6.6.1, with our DFT code for the band gap and the permittivities, and pydefect 0.10.1 for the correction", "known_error": "Seventeen donors' levels were 0.19 eV from measured ones on average, but the six deeper than 0.1 eV were 0.4 off and the worst 1.7."}, "notes": ["Charges from +1 to −1 were calculated, in a supercell of 54 atoms whose images lie 10.5 Å apart. There, at one mean-value k-point, away from Γ, VASP relaxed eleven defect structures with PBEsol, and then, with r²SCAN, the best at each charge that the defect held. A relaxation stops, often at its first step in the second functional, once it is predicted to gain under 4 meV more in the first or 8 meV in the second, and that gain is counted. One that runs out of steps may have up to 50 meV left. The size correction (after Kumagai and Oba) uses a static permittivity of 12.9 to 14.4 by axis.", "VASP then ran DD-RSH-CAM on four of the defect's structures and on the perfect cell, with the atoms held. Those are the states that were stable in r²SCAN or might become so, with any other spin that lay lowest in PBEsol but that neither of the two could hold, and the hybrid hasn't tested any other charge. The valence-band top is the perfect cell's highest level, moved by r²SCAN's step from its k-point to the true top, and the gap of 3.6 eV is DD-RSH-CAM's by our DFT code. DD-RSH-CAM's share of exact exchange falls from 100% at short range to 19% at long range, which is the inverse of the crystal's electronic permittivity, and is half way between at 0.4 Å.", "Only the nearest neighbours are listed, so longer bonds may be left out.", "The remaining notes are on the crystal's structure and ground state.", "The gap in r²SCAN is typically 20 to 30% too narrow, by our tests."], "structure": {"cell": {"a": 3.861, "b": 17.436, "c": 12.265}, "sites": [["Sr", "4a", 0, 0.1177, 0], ["Sr", "4a", 0, 0.1299, 0.3634], ["Sc", "4a", 0, 0.2101, 0.6566], ["Ga", "4a", 0, 0.4404, 0.2476], ["S", "4a", 0, 0.0502, 0.6421], ["S", "4a", 0, 0.2919, 0.0191], ["S", "4a", 0, 0.3131, 0.3046], ["S", "4a", 0, 0.3509, 0.678], ["S", "4a", 0, 0.4989, 0.9062]], "relaxed_in": "r²SCAN", "starting_structure": "a calculated one from the Alexandria database"}, "values": {"host_band_gap_eV": 3.56, "stable_charges": [1, 0], "further_charges_may_be_stable": true, "transition_levels": [{"charges": "+1/0", "above_valence_band_eV": 2.78, "below_conduction_band_eV": 0.78}]}, "ground_state": {"method": "r²SCAN", "program": "our DFT code", "energy_above_hull_meV_per_atom": 13, "magnetic_order": "none"}, "notes_on_the_results": {"notes": ["As the Fermi level rises through the gap, the defect's charge goes from +1 to 0. (+1/0) lies 2.78 eV above the valence-band top and 0.78 eV below the conduction-band bottom. No negative state was found to be stable in the gap (but no starting structure put a second electron into the first one's distortion).", "Counting from the valence-band top, the study from r²SCAN's energies, in HSE06's gap of 2.9 eV, has (+1/0) at 2.27 eV. That puts (+1/0) 0.66 eV below HSE06's conduction-band bottom. That study's energy at a charge of 0 isn't plain r²SCAN's, whose self-interaction tends to spread a carrier. The trapped electron's energy is taken from its orbital, as calculated in the same structure without that carrier.", "At a charge of +1, it has 6 S at 2.45 to 2.81 Å, where Sc had 6 S at 2.47 to 2.79 Å. At a charge of 0, with one unpaired electron and 73% of the atoms' spin on one Zr, it has 6 S at 2.47 to 2.79 Å, where Sc had 6 S at 2.47 to 2.79 Å.", "With self-interaction taken out, the study in r²SCAN traps an electron 0.66 eV from the conduction-band bottom, at a charge of 0. Methods can differ by half an eV or more on such a carrier, even on one structure.", "Where Zr has a partly filled d or f shell, its levels are less sure, since its structures and spins come from semilocal functionals, and a hybrid too can misplace such a shell. At a charge of −1 the extra electrons spread widely from each of the search's usual starting structures that settled in PBEsol, whose conduction band lies too low. So four distorted starting structures were relaxed again at a k-point where that band lies 0.53 eV higher. The lowest structure that kept those electrons localised wasn't the best at that charge back at the usual k-point. A DX centre isn't ruled out."]}, "run_times": {"this_property": ["Our DFT code, r²SCAN DFPT permittivity and Born charges with their ground state (18 atoms, 40 k-points, further k-points of its own for the field's response): 45 s on 16 vCPUs (AMD EPYC).", "Our DFT code, RPA@r²SCAN dielectric matrix at one q-point with its ground state (18 atoms, 3 k-points, 1,722 empty bands, 150 eV screening cutoff): 2.5 min on 16 vCPUs (Intel Xeon).", "Our DFT code, DD-RSH-CAM single point (18 atoms, 24 k-points): 78 s on 16 vCPUs (AMD EPYC).", "Our DFT code, r²SCAN single point (18 atoms, 24 k-points): 8 s on 4 vCPUs (AMD EPYC).", "Our DFT code, HSE06 single point (18 atoms, 24 k-points): 2.7 min on 16 vCPUs (Intel Xeon).", "Our DFT code, r²SCAN single point with band energies (18 atoms, 81 k-points, bands at 4 k-points): 87 s on 4 vCPUs (Intel Xeon).", "Our DFT code, r²SCAN DFPT Γ-point phonons, permittivity and Born charges with their ground state (18 atoms, 40 k-points, further k-points of its own for the field's response): 88 s on 16 vCPUs (AMD EPYC).", "pydefect, finite-size charge corrections, 20 runs: 2 to 4 s each on 4 vCPUs (AMD EPYC), summing to 51 s.", "Its runs, timed or not, include those on the perfect crystal, and the semilocal search for the defect's structures."]}}